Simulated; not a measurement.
{"formula": "CdCo2F6", "space_group": "P-31m", "property": "lattice thermal conductivity", "of": {"temperature_K": 600}, "method": {"name": "the phonons' Boltzmann equation with three-phonon, four-phonon and isotope scattering but none by spins, and wave-like tunnelling between branches, on forces from r²SCAN+U", "program": "The DFT code, phono3py 4.13 and FourPhonon 1.3, with our own scripts for the force constants", "known_error": "In our tests near 300 K, some in PBEsol, crystals that were too anharmonic for this method or had imaginary modes came out at 0.3 to 4 times the measured value."}, "notes": ["The crystal is taken as perfectly ordered, and any mixing of its elements on one kind of site, as in a solid solution, would usually lower the conductivity, and greatly if their masses differ widely.", "The forces are those of the antiferromagnetic state that was calculated, at 0 K. Heat that the spins carry is left out, and so is their scattering of phonons. That scattering would lower the lattice's part, above all where the spins are disordered. In our test at 300 K, MnF₂, MnO and MnTe, and NiO and Fe₂O₃ with a U, came out at 0.7 to 1.4 times their measured conductivities, but Cr₂O₃ at 3.4 times.", "Wavevectors q are in the reciprocal axes of the conventional cell.", "The remaining notes are on the crystal's structure and ground state.", "In our tests on five chlorides and bromides, the gap in r²SCAN with a U was up to 1.5 eV too narrow. We have tested no fluoride, whose gap may be several eV too narrow.", "r²SCAN+U can choose the wrong magnetic order, or give one to a crystal that really has none."], "caution": "Some of these results are doubtful; see the notes after them.", "structure": {"cell": {"a": 5.327, "c": 4.681}, "sites": [["Cd", "1a", 0, 0, 0], ["Co", "2d", "1/3", "2/3", 0.5], ["F", "6k", 0.3471, 0, 0.2719]], "relaxed_in": "r²SCAN+U (U = 2.3 eV on Co)", "starting_structure": "a calculated one from the Alexandria database"}, "values": {"conductivity_W_per_m_K": null}, "ground_state": {"method": "r²SCAN+U", "program": "dft", "energy_above_hull_meV_per_atom": 25, "magnetic_order": "antiferromagnetic", "kind_of_order_is_decided_in_this_method": false}, "notes_on_the_results": {"notes": ["The conductivity isn't settled, since in displacements as large as thermal motion's at 600 K the cubic forces are 32.7% of the harmonic ones, and we trust force constants of the lattice at rest only up to 30%. Its phonons' widths are on average 6.5% of their frequencies. The fitted force constants give no imaginary phonon.", "The solution itself came to 2.56 W/(m K), as a mean over directions. That and the figures below may be far off, and count as no values. In our tests, crystals that were too anharmonic mostly came out at 0.4 to 0.9 times their measured conductivities, but CuI at 4 times. The force constants were fitted to the forces in 52 randomly displaced supercells, with Born charges found by perturbation theory with PBEsol+U, on the crystal as relaxed in that, with a U of 3.32 eV on Co.", "By direction, the solution came to 2.70 W/(m K) in the plane of a and b, and 2.27 along c.", "The heat capacity is 3.12 MJ/(m³ K). In displacements as large as classical thermal motion's, the cubic forces are 33% of the harmonic ones. The strongest bonds set that figure, which says little of a loosely held atom. Over all the modes, most of which carry little heat, the phonons' widths are on average 6.5% of their frequencies. Four-phonon collisions make 16% of the scattering of those that carry the heat.", "Half of the heat is carried by phonons below 57 cm⁻¹, and nine tenths below 156, in a spectrum that reaches 487. Half is carried by free paths of over 11 nm, in modes that hold 1.1% of the heat capacity. Half is carried by phonons that are faster than 2.3 km/s, and half by those that live longer than 3.9 ps. These medians follow whichever modes still carry the heat, so more scattering can raise them.", "By frequency, in steps of 25 cm⁻¹ from zero, the shares of the heat are 15, 30, 22, 11, 6, 4, 2, 1, 1 and 1%, with 5% above 250. By branch, counted from the lowest at each wavevector, the first 6 carry 30, 26, 21, 2, 3 and 4%, and the other 21 together 14%.", "These are the 8 modes with the largest shares of the heat on this mesh of 1,331 wavevectors, each with its number of equivalent wavevectors, its frequency, speed and lifetime, and their joint share: branch 3 at q = (1/11, 0, 0), ×6, 36 cm⁻¹, 5.3 km/s, 13 ps, 4.9%; branch 1 at q = (1/11, 0, 1/11), ×12, 18 cm⁻¹, 2.0 km/s, 36 ps, 3.7%; branch 3 at q = (1/11, 0, 1/11), ×12, 49 cm⁻¹, 5.1 km/s, 5.5 ps, 3.5%; branch 2 at q = (1/11, 0, 1/11), ×12, 25 cm⁻¹, 2.9 km/s, 16 ps, 3.4%; branch 1 at q = (1/11, 0, 0), ×6, 15 cm⁻¹, 2.3 km/s, 44 ps, 3.3%; branch 2 at q = (1/11, 0, 0), ×6, 20 cm⁻¹, 3.0 km/s, 24 ps, 2.9%; branch 1 at q = (1/11, 0, 2/11), ×12, 31 cm⁻¹, 2.7 km/s, 11 ps, 1.6%; branch 3 at q = (0, 0, 1/11), ×2, 28 cm⁻¹, 4.2 km/s, 16 ps, 1.4%. The modes nearest Γ also stand for the longer waves that the mesh misses, so their shares, and those of the lowest frequencies, depend on the mesh. The four-phonon rates are sampled at random, so the lifetime and share of a mode that is scattered mostly that way can be far off.", "It would be 16% higher without four-phonon scattering, the same with one isotope of each element, and the same by relaxation times. Tunnelling between modes gives 18% of it, or 0.47 W/(m K), which is left out of the shares of the heat above. Our own correction for the longest sound waves, which phono3py's mesh samples poorly, gives 9% of the conductivity. In grains of 100 nm, whose walls scatter every phonon, it is 2.18 W/(m K), or 85% as much. That includes 0.47 W/(m K) of tunnelling, which was calculated again with the walls' scattering added to the modes' widths. Of the heat in those grains, tunnelling aside, half is carried below 65 cm⁻¹ and nine tenths below 187, and the lowest three branches carry 73%. With tunnelling, the conductivity within such a grain is 2.30 W/(m K) along a, 2.30 along b and 1.95 along c. Tunnelling isn't calculated again for the mean values without four-phonon scattering and with one isotope of each element, but is held at 0.47 W/(m K).", "By the fitted force constants, the lowest optical mode at Γ is 93 cm⁻¹, with 62% of its kinetic energy on F and 38% on Cd; and the lowest mode of the waves that double the cell, at L, is 48 cm⁻¹, with 54% of its kinetic energy on Cd, 30% on Co and 15% on F. A mode can be low because its atoms are heavy, so these shares needn't show which atom is held most loosely.", "At 600 K its phonons are strongly damped. Heat then also shifts their frequencies, which is left out, and can change the value by a third or more.", "A separate calculation of its harmonic spectrum, by frozen waves, found no imaginary mode at its own wavevectors.", "The remaining notes are on the crystal's structure and ground state.", "The magnetic order is undecided, since the lowest states are too close to rank with confidence.", "The gap depends on the order: in r²SCAN+U and on the same k-points, another state, with a net moment of 6.0 μB per formula unit, has a gap that is 0.12 eV narrower."]}, "run_times": {"this_property": ["Drawing of randomly displaced supercells: 2 s on 4 vCPUs (AMD EPYC).", "r²SCAN+U single point, 56 runs (spin-polarised): from 27 s (54 atoms, 2×2×2 k-mesh) to 3.1 min (72 atoms, 2×2×2 k-mesh) on 16 vCPUs, summing to 70 min.", "PBEsol+U single point, 5 runs (18 atoms, spin-polarised): from 6 s (48 k-points) to 20 s (196 k-points) on 4 vCPUs (Intel Xeon), summing to 50 s.", "PBEsol+U search for the lowest filling of the orbitals, 2 runs (18 atoms, 12 k-points, spin-polarised, light settings): 5 to 33 s each on 4 vCPUs (Intel Xeon).", "PBEsol+U relaxation (18 atoms, 48 k-points, spin-polarised, 5 steps): 16 s on 4 vCPUs (Intel Xeon).", "PBEsol+U single point with band energies (18 atoms, 196 k-points, bands at 51 k-points, spin-polarised): 17 s on 16 vCPUs (Intel Xeon).", "PBEsol+U single point with band energies (18 atoms, 196 k-points, bands at 3 k-points, spin-polarised): 20 s on 4 vCPUs (Intel Xeon).", "PBEsol+U DFPT permittivity and Born charges with their ground state (18 atoms, 75 k-points, further k-points of its own for the field's response, spin-polarised): 87 s on 16 vCPUs (Intel Xeon).", "phono3py and FourPhonon, phonon Boltzmann transport with three-phonon scattering and randomly sampled four-phonon processes, after a fit of force constants to given forces (9 atoms, 1,331 three-phonon q-points): 5.1 min on 16 vCPUs (AMD EPYC).", "Together these used 21 vCPU-hours."]}}